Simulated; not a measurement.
{"formula": "Ag2PdSnF8", "space_group": "P-1", "property": "Seebeck coefficient against doping and temperature", "of": {"carriers": "holes"}, "method": {"name": "Boltzmann equation at a constant relaxation time, on HSE06's bands with spin–orbit coupling, as our own script fitted them to its levels and r²SCAN's", "program": "The DFT code and BoltzTraP2 26.3.1", "known_error": "In our only tests with gaps over 1 eV in r²SCAN, on three oxides and TiCoSb, whose gaps reach 2.2 eV, it fell short of all 14 measured coefficients, typically by a third."}, "notes": ["BoltzTraP2 interpolated the bands from 381 k-points that symmetry leaves distinct, and misses further points near the edges by about 1 meV.", "Each mass is that of one parabolic band with as many holes and the same conductivity or Seebeck coefficient.", "While one sign of carrier conducts, the coefficient depends on how the relaxation time changes with energy, and not on its length. The second set of values has scattering in proportion to the density of states, which in doped crystals missed measurements by more, nearly always falling short, and sometimes had the wrong sign.", "Doping only moves the Fermi level in the static crystal's bands, which is crude at 10²¹ per cm³. Phonon drag and polarons are left out, and whether the crystal can be so doped or so heated isn't calculated.", "The remaining notes are on the crystal's structure and ground state.", "r²SCAN puts Cu's and Ag's filled d levels too high, so such a compound's gap is typically 1 to 2 eV too narrow, and can close."], "caution": "Some of these results are doubtful; see the notes after them.", "structure": {"cell": {"a": 4.857, "b": 5.251, "c": 7.202, "alpha": 84.71, "beta": 87.82, "gamma": 85.19}, "sites": [["Ag", "2i", 0.4342, 0.5109, 0.7518], ["Pd", "1a", 0, 0, 0], ["Sn", "1b", 0, 0, 0.5], ["F", "2i", 0.1357, 0.1256, 0.7376], ["F", "2i", 0.1197, 0.2972, 0.3445], ["F", "2i", 0.3076, 0.7352, 1.0121], ["F", "2i", 0.3519, 0.7965, 0.461]], "relaxed_in": "r²SCAN", "starting_structure": "a calculated one from the Alexandria database"}, "values": {"net_doping_per_cm3": [1e+18, 1e+19, 1e+20, 1e+21], "seebeck_coefficient_microvolt_per_K": {"300 K": [764, 566, 368, 171], "600 K": [811, 612, 414, 213], "900 K": [824, 625, 427, 224]}, "seebeck_coefficient_with_scattering_by_density_of_states_microvolt_per_K": {"300 K": [763, 565, 368, 183], "600 K": [834, 636, 438, 240], "900 K": [845, 647, 448, 245]}, "seebeck_coefficient_by_axis_microvolt_per_K": {"best conducting": {"300 K": [773, 574, 376, 180], "600 K": [817, 619, 420, 219], "900 K": [828, 629, 430, 227]}, "second": {"300 K": [725, 527, 328, 123], "600 K": [763, 564, 366, 163], "900 K": [786, 588, 389, 188]}, "third": {"300 K": [818, 620, 422, 229], "600 K": [873, 676, 477, 275], "900 K": [900, 702, 503, 302]}}, "conductivity_over_relaxation_time_1e18_per_ohm_m_s": {"300 K": [0.0056, 0.056, 0.56, 5.3], "600 K": [0.0049, 0.049, 0.49, 4.8], "900 K": [0.0044, 0.044, 0.44, 4.3]}, "conductivity_over_relaxation_time_by_axis_1e18_per_ohm_m_s": {"best conducting": {"300 K": [0.014, 0.14, 1.4, 14], "600 K": [0.013, 0.13, 1.3, 13], "900 K": [0.012, 0.12, 1.2, 12]}, "second": {"300 K": [0.003, 0.03, 0.29, 2.5], "600 K": [0.0018, 0.018, 0.18, 1.6], "900 K": [0.0013, 0.013, 0.13, 1.2]}, "third": {"300 K": [4.9e-05, 0.00049, 0.0049, 0.053], "600 K": [6.9e-05, 0.00069, 0.0069, 0.074], "900 K": [8.5e-05, 0.00085, 0.0085, 0.089]}}, "fermi_level_below_the_valence_band_top_eV": {"300 K": [-0.18, -0.12, -0.06, 0.01], "600 K": [-0.39, -0.28, -0.16, -0.02], "900 K": [-0.62, -0.44, -0.26, -0.07]}, "conductivity_mass_in_electron_masses": {"300 K": [5.0, 5.0, 5.0, 5.3], "600 K": [5.7, 5.7, 5.7, 5.9], "900 K": [6.4, 6.4, 6.4, 6.6]}, "seebeck_mass_in_electron_masses": {"300 K": [8.2, 8.1, 8.1, 7.4], "600 K": [5.8, 5.8, 5.8, 5.4], "900 K": [4.3, 4.3, 4.3, 3.9]}, "highest_power_factor_over_relaxation_time_1e10_W_per_m_K2_s": {"300 K": 16, "600 K": 22, "900 K": 21}, "doping_at_that_power_factor_per_cm3": {"300 K": 9e+20, "600 K": 1e+21, "900 K": 1e+21}, "seebeck_coefficient_at_that_power_factor_microvolt_per_K": {"300 K": 178, "600 K": 213, "900 K": 224}, "gap_of_these_bands_eV": 2.94}, "ground_state": {"method": "r²SCAN", "program": "dft", "energy_above_hull_meV_per_atom": 48, "magnetic_order": "none"}, "notes_on_the_results": {"notes": ["The holes are so heavy that they may hop rather than move in bands, which the calculation assumes.", "The bands are r²SCAN's, corrected by a fit to HSE06's own levels at 56 k-points. Near the edges the fit misses a point that is left out of it by about 10 meV, on average.", "The bands have a gap of 2.94 eV, against a gap of 1.31 eV in r²SCAN with spin–orbit coupling.", "Within 0.3 eV of their top, the valence bands have maxima at Γ (one valley).", "The values without an axis are for grains of all orientations side by side. In so low a symmetry the axes are the conductivity's principal ones, which are found anew at each doping and temperature. It can conduct under 5% as well along the third as it does at best, so the coefficient there is of little use.", "The highest power factor is sought among the dopings of 10¹⁷ to 10²¹ per cm³ that give the coefficient the carriers' own sign, and leave the Fermi level within 0.5 eV of the gap. At 600 and 900 K it is still rising at one of those limits."]}, "run_times": {"this_property": ["r²SCAN+SOC single point with band energies, 6 runs (12 atoms, 60 k-points): from 16 s (bands at 9 k-points) to 51 s (bands at 101 k-points) on 16 vCPUs, summing to 3.1 min.", "Gaussian-process model of a hybrid's correction to the bands, 4 runs: 3 to 4 s each on 4 vCPUs (AMD EPYC), summing to 13 s.", "HSE06+SOC single point with band energies, 3 runs (12 atoms, 24 k-points, light settings): from 94 s (bands at 18 k-points) to 2.3 min (bands at 12 k-points) on 16 vCPUs (Intel Xeon), summing to 5.5 min.", "BoltzTraP2, band interpolation and Boltzmann transport (12 atoms, 10 bands, 381 irreducible k-points): 5 s on 4 vCPUs (AMD EPYC).", "BoltzTraP2, band interpolation and search for valleys (12 atoms, 10 bands, 381 irreducible k-points): 2 s on 4 vCPUs (AMD EPYC).", "Together these used 2.3 vCPU-hours."]}}